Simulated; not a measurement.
{"formula": "LaRhSi", "space_group": "P2_13", "property": "Raman spectrum", "method": {"name": "harmonic modes at Γ, from force constants by perturbation theory in r²SCAN", "program": "The DFT code, with our own scripts for the modes and their symmetries", "known_error": "In our tests on 8 metals, half of 23 measured Raman lines were met within 2.1%, but three were 13 to 15% off."}, "notes": ["Only a few kinds of bond are examined in naming a mode's motion, so it may also stretch others.", "The lines' areas aren't calculated.", "The k-points can move a metal's low modes far: in our tests a denser mesh raised one by half in one metal, and made a large imaginary one real in another."], "caution": "Some of these results are doubtful; see the notes after them.", "structure": {"cell": {"a": 6.392}, "sites": [["La", "4a", 0.1119, 0.1119, 0.1119], ["Rh", "4a", 0.8282, 0.8282, 0.8282], ["Si", "4a", 0.4094, 0.4094, 0.4094]], "relaxed_in": "r²SCAN", "starting_structure": "a calculated one from the Materials Project"}, "values": {"lines_allowed_by_symmetry": 14, "strongest_line_cm-1": null, "strongest_line_percent_of_area": null, "strongest_line_efficiency_1e-9_per_cm_per_sr": null, "total_efficiency_1e-9_per_cm_per_sr": null, "lines": [{"frequency_cm-1": 59, "symmetry": "E", "kinetic_energy_and_motion": "Rh 46%, La 41%"}, {"frequency_cm-1": 64, "symmetry": "A", "kinetic_energy_and_motion": "La 95%"}, {"frequency_cm-1": 86, "symmetry": "T", "kinetic_energy_and_motion": "La 64%, Rh 31%"}, {"frequency_cm-1": 92, "symmetry": "T", "kinetic_energy_and_motion": "La 62%, Rh 32%"}, {"frequency_cm-1": 97, "symmetry": "A", "kinetic_energy_and_motion": "Rh 95%"}, {"frequency_cm-1": 105, "symmetry": "T", "kinetic_energy_and_motion": "La 51%, Rh 48%"}, {"frequency_cm-1": 107, "symmetry": "E", "kinetic_energy_and_motion": "La 59%, Rh 35%"}, {"frequency_cm-1": 113, "symmetry": "T", "kinetic_energy_and_motion": "La 68%, Rh 31%"}, {"frequency_cm-1": 170, "symmetry": "T", "kinetic_energy_and_motion": "Rh 93%"}, {"frequency_cm-1": 186, "symmetry": "A", "kinetic_energy_and_motion": "Si 99%"}, {"frequency_cm-1": 218, "symmetry": "T", "kinetic_energy_and_motion": "Si 93%"}, {"frequency_cm-1": 378, "symmetry": "E", "kinetic_energy_and_motion": "Si 81%, Rh 19%; stretches Rh–Si"}, {"frequency_cm-1": 381, "symmetry": "T", "kinetic_energy_and_motion": "Si 84%, Rh 16%; stretches Rh–Si"}, {"frequency_cm-1": 385, "symmetry": "T", "kinetic_energy_and_motion": "Si 95%; stretches Rh–Si"}], "optical_modes_by_where_symmetry_allows_them": {"Raman": "3A + 3E", "Raman and infrared": "8T"}}, "ground_state": {"method": "r²SCAN", "program": "dft", "energy_above_hull_meV_per_atom": 0, "magnetic_order": "none"}, "notes_on_the_results": {"notes": ["In r²SCAN the crystal has no gap, so any laser would be in resonance.", "A separate calculation of its harmonic spectrum, by frozen waves, found no imaginary mode at its own wavevectors."]}, "run_times": {"this_property": ["r²SCAN DFPT Γ-point phonons with their ground state (12 atoms, 432 k-points): 11 min on 16 vCPUs (AMD EPYC)."]}}